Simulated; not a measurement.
{"formula": "C6H6CaCl2N2O", "space_group": "Pc", "property": "band gap", "method": {"name": "HSE06, without phonons or spin–orbit coupling, but for the values that name the coupling", "program": "dft"}, "notes": ["Coordinates of k are in the reciprocal axes of the conventional cell."], "structure": {"cell": {"a": 3.883, "b": 8.152, "c": 14.905, "beta": 98.07}, "sites": [["Ca", "2a", 0.004, 0.073, -0.0036], ["C", "2a", -0.0424, 0.4516, 0.3148], ["C", "2a", 0.0192, 0.2203, 0.7849], ["C", "2a", 0.0512, 0.4973, 0.7328], ["C", "2a", 0.0762, 0.3296, 0.7166], ["C", "2a", 0.152, 0.2593, 0.6295], ["C", "2a", 0.9078, 0.4307, 0.8789], ["O", "2a", 0.0848, 0.1125, 0.6121], ["N", "2a", 0.2874, 0.3566, 0.5717], ["N", "2a", 0.9439, 0.2692, 0.8654], ["H", "2a", 0.0411, 0.0894, 0.7742], ["H", "2a", 0.0942, 0.4123, 0.1823], ["H", "2a", 0.3587, 0.4747, 0.5855], ["H", "2a", 0.3495, 0.304, 0.5141], ["H", "2a", 0.8371, 0.4655, 0.9442], ["H", "2a", 0.9245, 0.3229, 0.3291], ["Cl", "2a", 0.4656, 0.1037, 0.4114], ["Cl", "2a", 0.5446, 0.2603, 0.0727]], "relaxed_in": "r²SCAN+rVV10", "starting_structure": "a measured one from the Crystallography Open Database"}, "values": {"band_gap_eV": 4.79, "gap_type": "indirect", "valence_top_at": "zone-boundary point k = (0, 0.5, 0)", "conduction_bottom_at": "zone-boundary point k = (0.5, 0.5, 0)", "least_direct_gap_eV": 5.05, "least_direct_gap_at": "zone-boundary point k = (0, 0.5, 0)", "band_gap_with_spin_orbit_eV": 4.79}, "ground_state": {"method": "r²SCAN+rVV10", "program": "dft", "energy_above_hull_meV_per_atom": 167, "band_gap_eV": 3.94, "magnetic_order": "none"}, "notes_on_the_results": {"notes": ["Spin–orbit coupling doesn't change the gap in r²SCAN on this structure, and so is taken not to change HSE06's."], "on_the_method": {"known_error": "In our tests on crystals other than halides to which it gave 4 to 6 eV, HSE06 missed 14 measured band gaps by 0.4 eV on average, nearly always too narrow, and 28 edges of absorption by as much, either way."}}, "run_times": {"this_property": ["HSE06 single point with band energies (36 atoms, 20 k-points, bands at 6 k-points): 42 s on 16 vCPUs (AMD EPYC).", "r²SCAN single point (36 atoms, 20 k-points): 21 s on 4 vCPUs (AMD EPYC).", "r²SCAN single point (36 atoms, 84 k-points): 21 s on 16 vCPUs (AMD EPYC).", "r²SCAN single point with band energies, 2 runs (36 atoms, 20 k-points): 19 s (bands at 34 k-points) and 37 s (bands at 82 k-points) on 16 vCPUs (AMD EPYC).", "r²SCAN+SOC single point with band energies (36 atoms, 20 k-points, with a search for the band edges over many further k-points): 2.6 min on 16 vCPUs (AMD EPYC).", "Together these used 74 vCPU-minutes.", "Of these, the runs added for a study of the band edges with spin–orbit coupling (methods run: r²SCAN, r²SCAN+SOC) used 63 vCPU-minutes.", "A calculation may also rest on runs that weren't added for it."]}}